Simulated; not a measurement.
{"formula": "Cu3Ga3Te4Se2", "space_group": "C2", "property": "point defect", "of": {"defect": "Te vacancy", "site": ["Te", "4c", 0.1663, 0.2633, 0.1652]}, "method": {"name": "r²SCAN+rVV10 supercell at one k-point, searched from several starting structures in PBEsol, corrected for its size, and set against HSE06's band edges", "program": "VASP 6.6.1, with our DFT code for the band edges and the permittivity, and pydefect 0.10.1 for the correction", "known_error": "Seven anion vacancies' levels were 0.6 eV from measured ones on average; formation energies were 0.5 eV off for Schottky and Frenkel pairs, nearly all in halides, and a like calculation of neutral oxygen vacancies was 0.8 eV off."}, "notes": ["Charges from +2 to −2 were calculated, in a supercell of 96 atoms whose images lie 11.7 Å apart. There, at one mean-value k-point, away from Γ, VASP relaxed 14 defect structures with PBEsol, and then, with r²SCAN+rVV10, the best at each charge that the defect held. A relaxation stops, often at its first step in the second functional, once it is predicted to gain under 4 meV more in the first or 8 meV in the second, and that gain is counted. One that runs out of steps may have up to 50 meV left. The size correction (after Kumagai and Oba) uses a static permittivity of 12.6 to 13.5 by axis. Of three sites it is on the one that is lowest at a charge of +2, by 0.25 and 0.26 eV in PBEsol. Its other charges were started only there, and on another site its levels may differ. Of the four sites that Te has, only three were calculated.", "Only the nearest neighbours are listed, so longer bonds may be left out.", "The remaining notes are on the crystal's structure and ground state.", "r²SCAN+rVV10 puts Cu's and Ag's filled d levels too high, so such a compound's gap is typically 0.6 to 1.1 eV too narrow, and can close.", "With spin–orbit coupling a gap in r²SCAN+rVV10 is usually too narrow, so it needn't be nearer the real one than the gap without."], "caution": "Some of these results are doubtful; see the notes after them.", "values": {"host_band_gap_eV": 1.31, "stable_charges": [0, -2], "further_charges_may_be_stable": true, "transition_levels": [{"charges": "0/-2", "above_valence_band_eV": 0.88, "below_conduction_band_eV": 0.43}], "formation_energy_with_fermi_level_at_valence_band_top_eV": {"0": 2.19, "-1": 3.15, "-2": 3.96}, "formation_energy_with_fermi_level_in_mid_gap_eV": 2.19, "growth_for_these_energies": {"favours_the_defect": "most", "chemical_potentials_from_elements_at_0_K_eV": {"Te": -0.41}, "in_equilibrium_with": ["the phases into which the crystal would decompose, in its place", "solid CuGaSe₂ from the Materials Project", "solid CuGaTe₂ from the Materials Project", "solid Cu₅Ga (structure by analogy)", "solid GaSe from the Materials Project"]}, "opposite_growth": {"chemical_potentials_from_elements_at_0_K_eV": {"Te": 0.0}, "in_equilibrium_with": ["the phases into which the crystal would decompose, in its place", "elemental Te"], "adds_to_formation_energy_eV": 0.4}}, "structure": {"cell": {"a": 35.382, "b": 5.875, "c": 5.86, "beta": 99.27}, "sites": [["Cu", "4c", 0.0363, 0, 0.2854], ["Cu", "4c", 0.1253, 0.5145, 0.3844], ["Cu", "4c", 0.2057, 0.5201, 0.9399], ["Ga", "4c", 0.0385, 0.498, 0.7887], ["Ga", "4c", 0.1246, 0.9961, 0.865], ["Ga", "4c", 0.2066, 0.9907, 0.4686], ["Te", "4c", 0.0812, 0.2501, 0.5629], ["Te", "4c", 0.0811, 0.7529, 0.0913], ["Te", "4c", 0.1663, 0.2633, 0.1652], ["Te", "4c", 0.2499, 0.2538, 0.7637], ["Se", "2a", 0, 0.2501, 0], ["Se", "2b", 0, 0.7478, 0.5], ["Se", "4c", 0.1649, 0.7494, 0.6637]], "relaxed_in": "r²SCAN+rVV10", "starting_structure": "a calculated one from the Materials Project"}, "ground_state": {"method": "r²SCAN+rVV10", "program": "our DFT code", "energy_above_hull_meV_per_atom": 17, "magnetic_order": "none"}, "notes_on_the_results": {"notes": ["Aligned by the mean electrostatic potential, HSE06's valence-band top lies 0.45 eV below r²SCAN+rVV10's, and its conduction-band bottom 0.22 eV above r²SCAN+rVV10's, whose gap is 0.64 eV with the supercell's settings. These values leave out spin–orbit coupling, which narrows the ground state's gap by 0.13 eV. Unless it is said below, a deep level stays put while those edges move, so its depth changes by that edge's shift.", "The level (0/−2) takes more than one electron at once, but there the charge −1 lies 0.08 eV higher, so near that a negative U isn't shown.", "At a charge of 0, its 2 nearest Cu (at first 2.56 Å away) move about 0.5 Å outwards, and its 2 nearest Ga (at first 2.63 Å away) move about 0.55 Å inwards. At a charge of −2, one Cu atom nearby moves 1.1 Å towards the site, and then has 2 Ga at 2.48 to 2.93 Å, 1 Cu at 2.56 Å, 2 Te at 2.75 to 2.85 Å and 1 Se at 2.86 Å, while one other Cu atom moves 1.1 Å towards the site.", "These energies put the crystal 17 meV per atom above its competing phases of other formulas, which is within the functional's error, so it is taken as level with them, which narrows the chemical potentials' range or fixes them.", "The following capture's numbers are only for information, and aren't settled, since its level may in truth be shallow. At a charge of −2 the defect can capture a hole from the valence-band top, which frees 0.80 eV. The atoms then rearrange, by 20.5 amu^½ Å in mass-weighted distance, and give 0.01 eV to phonons, so the emission peaks at 0.79 eV. An atom moves by 1.5 Å or more, so that distance is too long if a like site lies nearer. They relax too little within the cell for the phonons' energy to be told from noise, but by a classical estimate the band is 0.05 eV wide at half its height at 300 K. The two states' parabolas cross 15.7 eV up, which is the classical barrier to capture without light. Any error in HSE06's gap passes into these energies. This capture is at the level (−1/−2), 0.80 eV above the valence-band top and 0.51 eV below the conduction-band bottom. That isn't among the levels above, since the state at a charge of −1 misses being stable by 0.08 eV where it comes nearest. In that state, with one unpaired electron and 55% of the atoms' spin on two Ga and two Te, its 2 nearest Cu (at first 2.56 Å away) move about 0.45 Å outwards, and its 2 nearest Ga (at first 2.63 Å away) move about 0.65 Å inwards.", "A separate search, for the crystal's doping limits, found this defect lower, with a formation energy at the valence-band top of 2.74 eV at a charge of −1 and 3.72 eV at −2, though perhaps on another site. So a stable charge or a level may be missing or wrong here.", "The remaining notes are on the crystal's structure and ground state.", "The ground state's band edges weren't searched for again with spin–orbit coupling, so its gap with that may be too wide."]}, "run_times": {"this_property": ["Our DFT code, r²SCAN single point (24 atoms, 20 k-points): 29 s on 4 vCPUs (AMD EPYC 9R45).", "Our DFT code, r²SCAN single point (24 atoms, 80 k-points): 26 s on 16 vCPUs (AMD EPYC).", "Our DFT code, r²SCAN single point with band energies, 3 runs (24 atoms): from 54 s (35 k-points, bands at 4 k-points) to 5.1 min (42 k-points, bands at 62 k-points) on 4 vCPUs (Intel Xeon), summing to 7.1 min.", "Our DFT code, HSE06 single point with band energies (24 atoms, 25 k-points, bands at 1 k-point): 7.7 min on 32 vCPUs (Intel Xeon).", "Our DFT code, r²SCAN DFPT Γ-point phonons, permittivity and Born charges with their ground state (24 atoms, 80 k-points, further k-points of its own for the field's response): 12 min on 16 vCPUs (AMD EPYC).", "pydefect, finite-size charge corrections, 15 runs: 2 to 4 s each on 4 vCPUs, summing to 35 s.", "Its runs, timed or not, include those on the perfect crystal, and any on an element, but not those behind its hull of competing phases."]}}